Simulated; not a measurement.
{"formula": "Li2SrSiTe4", "space_group": "I-42m", "property": "orbital make-up of the electronic states", "method": {"name": "r²SCAN+rVV10, with Löwdin's projections of the states", "program": "our DFT code", "known_error": "In our tests on 61 crystals, our DFT code and VASP agreed within 0.05 eV on a centre and 1 point on a share nine times in ten, but another choice of orbitals often changes a share by 10 to 60% of itself, and typically moves a centre by 0.1 eV, or by 0.3 for an early metal's d and 0.7 for a metal's p."}, "notes": ["Our DFT code projects the states on free atoms' orbitals, made orthogonal by Löwdin's method, and our own script averages over energy, so counts and shares are approximate.", "A shell's centre is the mean energy of the middle 80% of its filled states, over all its element's atoms, and its marks are the means around their 10% and 90% points. Its count includes its share of the bonds, so a formally empty shell has one too.", "Energies are from the valence-band top, and states are counted down to −17 eV. A shell may have gaps between its marks, so its centre is a mean and needn't be a level. Weight in a distant band can pull a mark far out, and the centre too.", "The shares of the highest filled and the lowest empty state are means over any states that are degenerate with them. Those within 0.3 eV can differ, since a flatter band nearby can outweigh that state.", "The empty d shell of Sr is projected on for the shares, and not for the counts.", "The d shell of Sr is wide enough to take in part of the neighbours' states, so its weight in the filled states can be too high.", "These states are calculated without spin–orbit coupling, which would split Te 5p.", "The remaining notes are on the crystal's structure and ground state.", "Without spin–orbit coupling, a narrow gap in r²SCAN+rVV10 of a compound of Sb, Te, Hg or Tl can be too wide as well as too narrow."], "caution": "Some of these results are doubtful; see the notes after them.", "values": {"filled_shells": {"Si 3p": {"electrons_per_atom": 2.5, "centre_eV": null, "lower_mark_eV": null, "upper_mark_eV": -2.3}, "Te 5s": {"electrons_per_atom": 1.8, "centre_eV": -10.78, "lower_mark_eV": -12.1, "upper_mark_eV": -7.2}, "Te 5p": {"electrons_per_atom": 4.8, "centre_eV": -2.17, "lower_mark_eV": -4.4, "upper_mark_eV": -0.8}}, "shares_within_0.3_eV_of_the_valence_band_top_percent": {"Te 5p": 97, "Si 3p": 1, "the rest": 2}, "shares_within_0.3_eV_of_the_conduction_band_bottom_percent": {"Te 5p": 38, "Sr 4d": 21, "Si 3p": 1, "the rest": 41}, "shares_of_the_highest_filled_state_percent": {"Te 5p": 99, "the rest": 1}, "shares_of_the_lowest_empty_state_percent": {"Te 5p": 36, "Sr 4d": 23, "the rest": 42}}, "structure": {"cell": {"a": 7.452, "c": 8.541}, "sites": [["Li", "4d", 0, 0.5, 0.25], ["Sr", "2a", 0, 0, 0], ["Si", "2b", 0, 0, 0.5], ["Te", "8i", 0.1967, 0.1967, 0.3342]], "relaxed_in": "r²SCAN+rVV10", "starting_structure": "a calculated one, made by putting other elements into a structure from the Materials Project or the Crystallography Open Database and relaxing it with the learned potential PET-OMat"}, "ground_state": {"method": "r²SCAN+rVV10", "program": "our DFT code", "energy_above_hull_meV_per_atom": 0, "magnetic_order": "none"}, "notes_on_the_results": {"notes": ["Part of Si 3p lies far down, among the s bands, which pull its lower mark down to −10.9 eV, and can pull its centre too, which comes out at −5.14 eV, so neither is given as a value.", "The rest of the states lies in shells that aren't named, such as most elements' outer s, or in no orbital, as between the atoms. At the conduction-band bottom it is so large that the named shells are a poor description. Most metals' empty p shells aren't projected on, so their neighbours' counts and shares take in part of that weight."]}, "run_times": {"this_property": ["Our DFT code, r²SCAN+rVV10 single point with density of states, 2 runs (8 atoms, 6×6×6 k-mesh, 11×11×11 k-mesh for the density of states): 21 to 28 s each on 16 vCPUs (Intel Xeon).", "Of these, the runs added for the analysis of the shells (methods run: r²SCAN+rVV10) used 7.5 vCPU-minutes.", "Of these, the runs added for the analysis of the band edges (methods run: r²SCAN+rVV10) used 5.6 vCPU-minutes.", "A calculation may also rest on runs that weren't added for it."]}}